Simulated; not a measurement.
{"formula": "LiReO3", "space_group": "R3c", "property": "electric field gradients and quadrupole couplings", "method": {"name": "r²SCAN", "program": "dft", "known_error": "In our tests on 74 crystals, none a known magnet or with a U, 83 quadrupole couplings lay typically 10% from the measured ones, but small ones can be far off, and in four salts with nearly degenerate d orbitals Fe's Mössbauer splittings were mostly 1.6 to 3 times too large."}, "notes": ["The gradients are for atoms at rest. Vzz is the tensor's principal value of largest size. A coupling is the size of eQVzz/h, for the isotope's tabulated quadrupole moment Q (Stone, IAEA, INDC(NDS)-0833, 2021). The gradients are calculated with harder PAW data than usual, which can change the gradients at elements other than Re by about a tenth.", "Spin–orbit coupling is left out, which can move the gradients at and beside Re. In our tests it moved some heavy elements' by next to nothing, and Bi's in Bi₂Se₃ by over half.", "The remaining notes are on the crystal's structure and ground state.", "Without a U, r²SCAN can turn an insulating oxide or halide with moments into a metal.", "The magnetic orders were compared without spin–orbit coupling, which is strong on Re, and can change which is lowest.", "r²SCAN can give a metal moments that are too large, or that the real one lacks, and can choose the wrong order."], "caution": "Some of these results are doubtful; see the notes after them.", "structure": {"cell": {"a": 5.067, "c": 13.508}, "sites": [["Li", "6a", 0, 0, 0], ["Re", "6a", 0, 0, 0.2151], ["O", "18b", 0.0512, 0.3379, 0.295]], "relaxed_in": "r²SCAN", "starting_structure": "a calculated one from the Materials Project"}, "values": {"sites": {"Li": {"Vzz_1e21_V_per_m2": 0.11, "asymmetry": 0.08, "isotope": "7Li", "quadrupole_coupling_size_MHz": 0.11, "highest_NQR_line_MHz": 0.055}, "Re": {"Vzz_1e21_V_per_m2": -6.21, "asymmetry": 0.74, "Vzz_axis": "at 43° to its shortest bond (to O)", "isotope": "187Re", "quadrupole_coupling_size_MHz": 291, "highest_NQR_line_MHz": 80.5}, "O": {"Vzz_1e21_V_per_m2": 5.43, "asymmetry": 0.22, "isotope": "17O", "quadrupole_coupling_size_MHz": 3.36, "highest_NQR_line_MHz": 1.0}}}, "ground_state": {"method": "r²SCAN", "program": "dft", "energy_above_hull_meV_per_atom": 65, "magnetic_order": "antiferromagnetic"}, "notes_on_the_results": {"notes": ["At Re, a coarser mesh of k-points changes the gradient by 10%.", "By Löwdin's projections, Re's d orbitals hold 4.86 electrons, and dxy + dx²−y² − (dxz + dyz)/2 − dz² is −0.10, with z along the axis of Vzz. These counts move charge from anions to cations, so they compare only between sites with like neighbours, and to about 0.03 electron. A positive imbalance makes Vzz more positive, but uneven p orbitals, which aren't counted, often outweigh it.", "At Li and O, a coarser mesh of k-points may change the gradient by up to a quarter, or by 0.04 × 10²¹ V/m² where it is small.", "The gradients are those of the magnetic state, whose order, uneven filling of the orbitals or slight distortion can give a site a gradient or an asymmetry that the structure's symmetry forbids. Where it makes a site's atoms differ, the largest is given. Vzz runs from +5.18 to +5.43 at O. An NQR line leaves out the hyperfine field of that order, which would split it.", "The remaining notes are on the crystal's structure and ground state.", "In its magnetic order, a distortion strains the crystal by up to 0.4% and shifts atoms by up to 0.02 Å, which is averaged out in the structure that is given."]}, "run_times": {"this_property": ["r²SCAN single point with electric field gradients, 2 runs (20 atoms, spin-polarised, 800 eV cutoff): 2.2 min (432 k-points) and 6.8 min (972 k-points) on 16 vCPUs (AMD EPYC).", "r²SCAN single point (20 atoms, 512 k-points, spin-polarised): 98 s on 16 vCPUs (AMD EPYC).", "Together these used 2.9 vCPU-hours."]}}